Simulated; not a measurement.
{"series": "Cl on the dangling bonds in a stack of Al₂O₃ on As-terminated GaAs(001)", "what_changes": "the site", "about": "These values are gathered from the members' own records, and the series may have further members that aren't given here. A pair of members is compared in the methods that have both. The methods disagree on it if two put it in opposite orders, each by more than any stated margin, and it's otherwise too close to tell if one is within that margin. Signs are counted likewise. A percentage is null where the mean size is within the margin. Agreement between methods doesn't show that they're right.", "quantities": [{"quantity": "the binding energy against the free atoms or radicals, in eV, with the Fermi level at mid-gap in GaAs", "methods_and_checks": ["Plane-wave PAW DFT, with waves that fade out about a cutoff of 510 eV and end at 561, the one k-point (¼, ¼, ¼) and 0.01 eV of Gaussian smearing. The meta-GGA r²SCAN and the screened hybrid HSE06 each relaxed all the atoms, at a fixed lattice. The learned potential PET-MAD proposed the forms. Each defect is in its lowest held charge, and a group such as OH is whole unless a note says otherwise. A layer's band edges are calculated apart, in the same functional on a k-mesh, and lined up by the potential at its inner atoms. They are the bulk material's, and lack a thin layer's confinement, though a monolayer's are those of the lone sheet. A crystal's have r²SCAN's shift from spin–orbit coupling, which nothing else has, and a glass's lie in the tails of its bands. Against 10 measured activation energies of H₂'s reaction with dangling bonds and of the H's loss, with zero-point terms, HSE06 was 0.35 eV off on average (16% of their size). That missed our marks, but beat predicting no change between like cases. The others' mean misses were: HISS 0.36 eV (17%), r²SCAN 0.39 eV (18%). At the Si and Ge of a channel, its barriers counted from H₂ in the gas were on average 0.33 eV too low (21%), and its energies to free an H atom 0.48 eV too high (18%). Some of the measured barriers count from H₂ dissolved in the oxide, which could move that first error by 0.1 eV (6%) either way. Those are all in Si, SiGe, SiC or SiO₂, and no other material's, passivant's or step's energy was checked. r²SCAN's anharmonic X–H stretches were on average 2.6% from 12 measured ones, some of them on free surfaces. That failed our check, as it did no better between like cases than predicting no change. Against 10 measured levels of dangling bonds at Si and SiC under SiO₂, HSE06 was 0.58 eV off on average (28% of the gap). That failed our check, as it did no better between like cases than predicting no change. On Si its +1/0 levels were on average 0.31 eV too low (28%), and its 0/−1 levels 0.13 eV too high (12%). On SiC those of a C adatom over a second-layer C, which may not be the measured centre, were 2.01 eV too high (62%). Against 46 measured levels of main-group defects in bulk crystals, placed in the middle of such stacks' channels, HSE06 gave a value for 43, and was 0.13 eV off on average (7% of the gap). That missed our marks, but beat predicting no change between like cases. Against 24 measured levels of transition metals placed likewise, HSE06 was 0.18 eV off on average (13% of the gap). That passed our check. Against 9 measured levels in insulators, which are less surely assigned, HSE06 gave a value for 7, and was 0.54 eV off on average (8% of the insulator's calculated gap), mostly too low. That missed our marks, but beat predicting no change between like cases. Against 36 measured valence offsets at insulators, HSE06 was 0.73 eV off on average (36% of their size), mostly too low. That missed our marks, but beat predicting no change between like cases. HSE06's isotropic hyperfine couplings were a median of 22% from 9 measured ones. That missed our marks, but beat predicting no change between like cases. For Al₂O₃ on As-terminated GaAs(001), the HSE06 barrier for holes from GaAs into amorphous Al₂O₃, as a mean over its interfaces, is 1.01 eV (36%) over the median of 3 laboratories' measurements, which span 0.7 eV. For Al₂O₃ on As-terminated GaAs(001), the HSE06 barrier for electrons from the valence edge of GaAs into amorphous Al₂O₃, as a mean over its interfaces, is 1.87 eV (54%) under the median of 2 laboratories' measurements. On Al₂O₃ on As-terminated GaAs(001): Its faces' As was allowed to bond to the film's metal but not to O, which sets a large dipole. Eight As atoms there are threefold. In HSE06 the film's bands, and probably its defects' levels with them, lie 1.0 eV lower against the channel than on a cation-terminated (001) face, and the barrier for electrons is 0.4 eV in place of 1.4. Measured barriers are nearer the latter."], "members": [{"member": "a dangling bond on As, backed by two Ga and one Al, at H107, 1.0 Å into the GaAs from interface 2, the lower As-terminated (001) face of GaAs under Al₂O₃", "note": "At mid-gap HSE06 has the charge +1 when bare, and 0 with the passivant. The stack was built round an H atom at this site, so a larger passivant may have less room than one that was there as the insulator grew. In HSE06 the passivant isn't only a cap, as it also bonds to other atoms: in charge 0, Al184. Such a charge's energies aren't those of one bond.", "HSE06": 1.63, "HISS": 1.69, "r²SCAN": 1.97}, {"member": "a dangling bond on As, backed by two Ga and one As, at H105, 0.8 Å into the GaAs from interface 1, the upper As-terminated (001) face of GaAs under Al₂O₃", "note": "At mid-gap HSE06 has the charge −1 when bare, and −2 with the passivant. The stack was built round an H atom at this site, so a larger passivant may have less room than one that was there as the insulator grew. In HSE06 the passivant isn't only a cap, as it also bonds to other atoms: in charge 0, Al210. Such a charge's energies aren't those of one bond. In HSE06's charge −1 the passivant has left the defect's own atoms, and bonds to Al206. In HSE06's charge −2 the passivant has left the defect's own atoms, and bonds to Al206. With the passivant: In HSE06's charge −1 and −2 every held start rebonded, so that the defect left the site at which it was made, or spread into the glass. A level to a charge that stayed includes that rearrangement, which needn't be undone when the carrier returns. With the passivant: In r²SCAN charge 0 lies 0.29 eV lower, by its relaxation alone, once the defect has moved to a site nearby, which isn't counted here.", "HSE06": 2.42, "HISS": 2.47, "r²SCAN": 2.61}, {"member": "a dangling bond on As, backed by two Ga, at H106, 0.7 Å into the GaAs from interface 1, the upper As-terminated (001) face of GaAs under Al₂O₃", "note": "At mid-gap HSE06 has the charge +1 when bare, and 0 with the passivant. The stack was built round an H atom at this site, so a larger passivant may have less room than one that was there as the insulator grew. In HSE06's charge 0 the passivant has left the defect's own atoms, and bonds to Al134. With the passivant: In HSE06's charge 0 every held start rebonded, so that the defect left the site at which it was made, or spread into the glass.", "HSE06": 3.41, "HISS": 3.52, "r²SCAN": 3.64}], "agreement": {"margin": 0.05, "all methods": {"on_each_member's_sign": {"agree": 3, "disagree": 0}, "on_each_pair's_order": {"agree": 3, "disagree": 0}}, "HISS against HSE06": {"on_each_member's_sign": {"agree": 3, "disagree": 0}, "on_each_pair's_order": {"agree": 3, "disagree": 0}, "mean_difference": 0.0733, "mean_absolute_difference_as_percent_of_the_mean_size": 2.9, "mean_absolute_difference_in_changes_between_members_as_percent_of_their_mean_size": 3.4}, "r²SCAN against HSE06": {"on_each_member's_sign": {"agree": 3, "disagree": 0}, "on_each_pair's_order": {"agree": 3, "disagree": 0}, "mean_difference": 0.253, "mean_absolute_difference_as_percent_of_the_mean_size": 10.2, "mean_absolute_difference_in_changes_between_members_as_percent_of_their_mean_size": 8.4}}}, {"quantity": "the energy that passivation takes up, in eV, with atoms exchanged with their elements and the Fermi level at mid-gap in GaAs", "methods_and_checks": ["Plane-wave PAW DFT, with waves that fade out about a cutoff of 510 eV and end at 561, the one k-point (¼, ¼, ¼) and 0.01 eV of Gaussian smearing. The meta-GGA r²SCAN and the screened hybrid HSE06 each relaxed all the atoms, at a fixed lattice. The learned potential PET-MAD proposed the forms. Each defect is in its lowest held charge, and a group such as OH is whole unless a note says otherwise. A layer's band edges are calculated apart, in the same functional on a k-mesh, and lined up by the potential at its inner atoms. They are the bulk material's, and lack a thin layer's confinement, though a monolayer's are those of the lone sheet. A crystal's have r²SCAN's shift from spin–orbit coupling, which nothing else has, and a glass's lie in the tails of its bands. Against 10 measured activation energies of H₂'s reaction with dangling bonds and of the H's loss, with zero-point terms, HSE06 was 0.35 eV off on average (16% of their size). That missed our marks, but beat predicting no change between like cases. The others' mean misses were: HISS 0.36 eV (17%), r²SCAN 0.39 eV (18%). At the Si and Ge of a channel, its barriers counted from H₂ in the gas were on average 0.33 eV too low (21%), and its energies to free an H atom 0.48 eV too high (18%). Some of the measured barriers count from H₂ dissolved in the oxide, which could move that first error by 0.1 eV (6%) either way. Those are all in Si, SiGe, SiC or SiO₂, and no other material's, passivant's or step's energy was checked. r²SCAN's anharmonic X–H stretches were on average 2.6% from 12 measured ones, some of them on free surfaces. That failed our check, as it did no better between like cases than predicting no change. Against 10 measured levels of dangling bonds at Si and SiC under SiO₂, HSE06 was 0.58 eV off on average (28% of the gap). That failed our check, as it did no better between like cases than predicting no change. On Si its +1/0 levels were on average 0.31 eV too low (28%), and its 0/−1 levels 0.13 eV too high (12%). On SiC those of a C adatom over a second-layer C, which may not be the measured centre, were 2.01 eV too high (62%). Against 46 measured levels of main-group defects in bulk crystals, placed in the middle of such stacks' channels, HSE06 gave a value for 43, and was 0.13 eV off on average (7% of the gap). That missed our marks, but beat predicting no change between like cases. Against 24 measured levels of transition metals placed likewise, HSE06 was 0.18 eV off on average (13% of the gap). That passed our check. Against 9 measured levels in insulators, which are less surely assigned, HSE06 gave a value for 7, and was 0.54 eV off on average (8% of the insulator's calculated gap), mostly too low. That missed our marks, but beat predicting no change between like cases. Against 36 measured valence offsets at insulators, HSE06 was 0.73 eV off on average (36% of their size), mostly too low. That missed our marks, but beat predicting no change between like cases. HSE06's isotropic hyperfine couplings were a median of 22% from 9 measured ones. That missed our marks, but beat predicting no change between like cases. For Al₂O₃ on As-terminated GaAs(001), the HSE06 barrier for holes from GaAs into amorphous Al₂O₃, as a mean over its interfaces, is 1.01 eV (36%) over the median of 3 laboratories' measurements, which span 0.7 eV. For Al₂O₃ on As-terminated GaAs(001), the HSE06 barrier for electrons from the valence edge of GaAs into amorphous Al₂O₃, as a mean over its interfaces, is 1.87 eV (54%) under the median of 2 laboratories' measurements. On Al₂O₃ on As-terminated GaAs(001): Its faces' As was allowed to bond to the film's metal but not to O, which sets a large dipole. Eight As atoms there are threefold. In HSE06 the film's bands, and probably its defects' levels with them, lie 1.0 eV lower against the channel than on a cation-terminated (001) face, and the barrier for electrons is 0.4 eV in place of 1.4. Measured barriers are nearer the latter."], "members": [{"member": "a dangling bond on As, backed by two Ga and one Al, at H107, 1.0 Å into the GaAs from interface 2, the lower As-terminated (001) face of GaAs under Al₂O₃", "note": "At mid-gap HSE06 has the charge +1 when bare, and 0 with the passivant. The stack was built round an H atom at this site, so a larger passivant may have less room than one that was there as the insulator grew. In HSE06 the passivant isn't only a cap, as it also bonds to other atoms: in charge 0, Al184. Such a charge's energies aren't those of one bond.", "HSE06": -0.32, "HISS": -0.48, "r²SCAN": -0.68}, {"member": "a dangling bond on As, backed by two Ga and one As, at H105, 0.8 Å into the GaAs from interface 1, the upper As-terminated (001) face of GaAs under Al₂O₃", "note": "At mid-gap HSE06 has the charge −1 when bare, and −2 with the passivant. The stack was built round an H atom at this site, so a larger passivant may have less room than one that was there as the insulator grew. In HSE06 the passivant isn't only a cap, as it also bonds to other atoms: in charge 0, Al210. Such a charge's energies aren't those of one bond. In HSE06's charge −1 the passivant has left the defect's own atoms, and bonds to Al206. In HSE06's charge −2 the passivant has left the defect's own atoms, and bonds to Al206. With the passivant: In HSE06's charge −1 and −2 every held start rebonded, so that the defect left the site at which it was made, or spread into the glass. A level to a charge that stayed includes that rearrangement, which needn't be undone when the carrier returns. With the passivant: In r²SCAN charge 0 lies 0.29 eV lower, by its relaxation alone, once the defect has moved to a site nearby, which isn't counted here.", "HSE06": -1.12, "HISS": -1.26, "r²SCAN": -1.32}, {"member": "a dangling bond on As, backed by two Ga, at H106, 0.7 Å into the GaAs from interface 1, the upper As-terminated (001) face of GaAs under Al₂O₃", "note": "At mid-gap HSE06 has the charge +1 when bare, and 0 with the passivant. The stack was built round an H atom at this site, so a larger passivant may have less room than one that was there as the insulator grew. In HSE06's charge 0 the passivant has left the defect's own atoms, and bonds to Al134. With the passivant: In HSE06's charge 0 every held start rebonded, so that the defect left the site at which it was made, or spread into the glass.", "HSE06": -2.1, "HISS": -2.31, "r²SCAN": -2.35}], "agreement": {"margin": 0.05, "all methods": {"on_each_member's_sign": {"agree": 3, "disagree": 0}, "on_each_pair's_order": {"agree": 3, "disagree": 0}}, "HISS against HSE06": {"on_each_member's_sign": {"agree": 3, "disagree": 0}, "on_each_pair's_order": {"agree": 3, "disagree": 0}, "mean_difference": -0.17, "mean_absolute_difference_as_percent_of_the_mean_size": 14.4, "mean_absolute_difference_in_changes_between_members_as_percent_of_their_mean_size": 3.9}, "r²SCAN against HSE06": {"on_each_member's_sign": {"agree": 3, "disagree": 0}, "on_each_pair's_order": {"agree": 3, "disagree": 0}, "mean_difference": -0.27, "mean_absolute_difference_as_percent_of_the_mean_size": 22.9, "mean_absolute_difference_in_changes_between_members_as_percent_of_their_mean_size": 9.0}}}]}